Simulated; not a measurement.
{"formula": "BaScMgSn2", "space_group": "I-4m2", "property": "optical response and colour of a metal", "method": {"name": "r²SCAN", "program": "dft", "known_error": "In our tests on 21 metals, its reflectance near 633 nm missed the measured one by 4 percentage points in the median, but by 19 to 28 in copper, TiN and AuAl₂, and in an earlier test by 38 in VN."}, "notes": ["The spectrum is that of independent particles, without local fields or spin–orbit coupling. The free electrons' damping isn't calculated, but taken as 0.1 eV. The transitions between bands are smeared by 0.1 eV, and their lifetimes, which would smooth peaks and dips, are left out.", "A reflectance is a flat surface's at normal incidence, and the colour is that of its mirror reflection in daylight. They and ε are means over polarisations. The film is free-standing and has that mean ε, and the sunlight is AM1.5G. The sphere is far smaller than the wavelength, and a value for a range is a mean over photon energy. The dip is the lowest clear local minimum from 390 to 750 nm, and its place is only rough.", "These are the figures of the magnetic order that is given, and can change much with that order. The plasma energy and colour can be far off if the moments are false.", "The lowest plasmon is taken as the first energy at which ε₁ rises through zero with an ε₂ under 2, or under 5 if that zero is sharp. The strongest peak of energy loss can lie far higher. Over 8 eV ε₁ often grazes zero, so the plasmon can be many eV wide, and another zero could have counted. Its energy hasn't been tested against measurement."], "caution": "The crystal's structure or ground state is in some doubt; see the notes after the results.", "values": {"unscreened_plasma_energy_of_free_electrons_eV": 2.34, "least_unscreened_plasma_energy_over_polarisations_eV": 1.77, "polarisation_of_plasmon_and_onset": "along c", "lowest_plasmon_eV": 11.34, "interband_onset_eV": null, "reflectance_percent": {"450 nm": 45, "550 nm": 41, "633 nm": 45, "650 nm": 45}, "permittivity_at_633_nm": {"ε1": 7.0, "ε2": 16}, "dip_in_reflectance": {"wavelength_nm": 550, "reflectance_percent": 41}, "interband_ε2": {"0.5 eV": 2.8, "0.75 eV": 9.7, "1 eV": 22, "1.25 eV": 18, "1.5 eV": 15, "2 eV": 16, "3 eV": 13, "5 eV": 6.7}, "colour_CIELAB": {"L*": 71, "a*": 3, "b*": -2, "C*": 4}, "sunlight_absorbed_by_an_opaque_piece_percent": 55, "daylight_through_a_10_nm_film_percent": 32, "width_of_hyperbolic_range_eV": 0.01, "absorption_of_a_small_sphere_in_water_um2_per_um3": {"400 to 700 nm": 14, "700 to 1350 nm": 5.0}, "mean_interband_ε2_from_800_to_2500_nm": 15}, "structure": {"cell": {"a": 4.861, "c": 12.755}, "sites": [["Ba", "2a", 0, 0, 0], ["Sc", "2c", 0, 0.5, 0.25], ["Mg", "2d", 0, 0.5, 0.75], ["Sn", "4e", 0, 0, 0.3797]], "relaxed_in": "r²SCAN", "starting_structure": "a calculated one from the Alexandria database"}, "ground_state": {"method": "r²SCAN", "program": "dft", "energy_above_hull_meV_per_atom": 49, "magnetic_order": "ferromagnetic", "kind_of_order_is_decided_in_this_method": false}, "notes_on_the_results": {"notes": ["The free electrons' plasma energy is 2.34 eV (1.8 across c and 3.2 along c). The plasmon is given for light polarised along c, where the crystal conducts best. That polarisation's ε₁ first rises through zero at 0.54 eV, but with an ε₂ of 13 that is too damped to count as a plasmon. The lowest zero that is sharp, or has little loss, is the plasmon at 11.34 eV.", "Up to 8 eV, the mean ε₂ of the transitions between bands has a local peak of 23 at 1.1 eV. For light polarised along c, the ε₂ of the transitions between bands is already over 1 at 0.3 eV, the lowest energy that is looked at, so no onset is given. A clear window, in which it stays under 1 just above the plasmon, is looked for only where the plasmon lies under 5 eV.", "At 633 nm, depending on the polarisation, it reflects 44% across c and 49% along c, a contrast of 5 points.", "The absorption of a small sphere of it in water has no strong, clear peak between 0.5 and 5 eV, but rises to 77 μm² per μm³ by 5 eV. The sphere's plasmon needs ε₁ near −3.5 and a small ε₂.", "From 2.80 eV to 3.84 eV, ε₁ is negative for one polarisation and positive for another, and that is the widest of several such stretches. But to count as hyperbolic it has to be larger in size than ε₂ in both, and no such range is 0.05 eV wide. Within that stretch it comes nearest at 3.20 eV, where ε is 4.7 + 11i across c and −5.3 + 11i along c.", "The remaining notes are on the crystal's structure and ground state.", "The magnetic order is undecided, since the lowest states are too close to rank with confidence. DFT often gives a metal weak moments that the real one lacks, so this one's may not be real."]}, "run_times": {"this_property": ["r²SCAN single point with independent-particle optics (5 atoms, 576 k-points, 82 bands, k·p interpolation between the k-points, spin-polarised): 90 s on 4 vCPUs (AMD EPYC)."]}}